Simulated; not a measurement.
{"formula": "CeWO4Cl", "space_group": "P2_1/c", "property": "the gap and the moments in a hybrid functional", "method": {"name": "a hybrid functional, starting from the crystal as relaxed in r²SCAN+U (U = 1 eV on Ce and 3 eV on W)", "program": "dft", "settings": {"hybrid": "r2SCANh"}, "run_in": "r²SCANh", "as_run": ["The DFT code calculated the crystal as relaxed in r²SCAN+U, with no atom moved and in its magnetic order, in r²SCANh, which has 10% exact exchange at every range, with the rest of exchange and correlation from r²SCAN."], "in_general": "Bands and any moments are made self-consistent in the hybrid from the ground state's magnetic order, with atoms held and without spin–orbit coupling. The less a crystal screens, the more exact exchange it needs. In our tests against 125 nonmagnetic solids' measured gaps, HSE06 was mostly nearer where PBE0 gave under 5 eV, which averaged 0.5 too wide. PBE0 was nearer above. Beyond 6.5 eV both fell short. The DFT code gives the levels and the moments, and our own scripts find the band edges among them."}, "notes": ["The DFT code calculated the crystal as relaxed in r²SCAN+U, with no atom moved and in its magnetic order, in r²SCANh, which has 10% exact exchange at every range, with the rest of exchange and correlation from r²SCAN."], "structure": {"cell": {"a": 19.69, "b": 5.961, "c": 7.734, "beta": 101.31}, "sites": [["Ce", "4e", 0.1049, 0.193, 0.1787], ["Ce", "4e", 0.3951, 0.6947, 0.574], ["W", "4e", 0.1776, 0.7486, 0.4875], ["W", "4e", 0.3225, 0.248, 0.8104], ["O", "4e", 0.1333, 0.0188, 0.4734], ["O", "4e", 0.1353, 0.0138, 0.91], ["O", "4e", 0.1701, 0.6854, 0.7148], ["O", "4e", 0.2321, 0.2482, 0.241], ["O", "4e", 0.2679, 0.7419, 0.0091], ["O", "4e", 0.3295, 0.1851, 0.0449], ["O", "4e", 0.3652, 0.5136, 0.2759], ["O", "4e", 0.3667, 0.5186, 0.8398], ["Cl", "4e", 0.0103, 0.734, 0.6311], ["Cl", "4e", 0.4896, 0.234, 0.1206]], "relaxed_in": "r²SCAN+U (U = 1 eV on Ce and 3 eV on W)", "starting_structure": "a measured one from the Crystallography Open Database"}, "values": {"band_gap_by_r²SCANh_in_eV": 1.98}, "notes_on_the_results": {"notes": ["Band gap (r²SCANh): 1.98 eV, direct, at Γ. Both edges belong to the majority spin. r²SCAN+U's own gap is 1.39 eV, and direct, at the zone-boundary point k = (0.5, 0, 0). Here k is in the reciprocal axes of the conventional cell.", "Moments in r²SCANh: Ce2 0.95 (0.95 before), Ce1 0.95 (0.95 before) μB, with a net moment of 0.50 μB per formula unit."]}, "run_times": {"this_calculation": ["r²SCANh single point with band energies (56 atoms, 8 k-points, bands at 4 k-points, spin-polarised): 45 min on 32 vCPUs (AMD EPYC)."]}}